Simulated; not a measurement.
{"formula": "SrLa2Fe2O7", "space_group": "I4mm", "property": "surface energy and band edges", "of": {"face": "(1 1 2)", "terminations": ["half a plane of O, with Fe at 0.27 Å beneath it as cut", "half a plane of O, with Sr at 0.17 Å beneath it as cut"]}, "method": {"name": "r²SCAN+U (U = 2.5 eV on Fe) on a slab", "program": "dft"}, "notes": ["The cut leaves half of one plane on each side, and a face that ends in a whole plane can have very different values.", "The slab's two sides differ, so its energy and stress are their means, and any pair of numbers is in the order of the terminations.", "With a U, the d or f electrons at a face may have several states, and no other was sought.", "The slab is bare and stoichiometric. A learned potential (PET-OMat) chose its cut.", "The remaining notes are on the crystal's structure and ground state.", "In our tests on oxides, the gap in r²SCAN with a U missed measured ones by 0.5 eV on average, and was about as often too wide as too narrow.", "r²SCAN+U can choose the wrong magnetic order, or give one to a crystal that really has none."], "caution": "Some of these results are doubtful; see the notes after them.", "values": {"mean_surface_energy_J_per_m2": null, "ionisation_energy_eV": null, "electron_affinity_eV": null}, "structure": {"cell": {"a": 3.905, "c": 20.406}, "sites": [["Sr", "2a", 0, 0, 0], ["La", "2a", 0, 0, 0.177], ["La", "2a", 0, 0, 0.3654], ["Fe", "2a", 0, 0, 0.5821], ["Fe", "2a", 0, 0, 0.7787], ["O", "2a", 0, 0, 0.4805], ["O", "2a", 0, 0, 0.683], ["O", "2a", 0, 0, 0.882], ["O", "4b", 0, 0.5, 0.0903], ["O", "4b", 0, 0.5, 0.2815]], "relaxed_in": "r²SCAN+U (U = 2.5 eV on Fe)", "starting_structure": "a calculated one from the Materials Project", "slab": {"atoms": 72, "thickness_A": 16.0, "surface_cell": {"a": 5.52, "b": 10.57, "gamma": 90.0}}}, "ground_state": {"method": "r²SCAN+U", "program": "dft", "energy_above_hull_meV_per_atom": 31, "magnetic_order": "antiferromagnetic"}, "notes_on_the_results": {"notes": ["As cut, the slab has an electric field inside, from a polar cut or from charge that passes between its sides, and it wasn't relaxed. Another termination of this face needn't have one. Such a field tilts a slab's levels, and makes its energy depend on its thickness. So its figures are unreliable, and none is given as a value.", "The cut breaks 17.1 La–O (2.60 to 2.89 Å), 8.6 Fe–O (1.95 to 2.07 Å) and 6.9 Sr–O (2.68 to 2.79 Å) bonds per nm², for the two new faces together."], "on_the_method": {"known_error": "None applies, since it gives no value."}}, "run_times": {"this_property": ["The learned potential PET-OMat, first guess at the structure, which DFT may not use (24 atoms): 8 s on 4 vCPUs (Intel Xeon).", "The learned potential PET-OMat, screening and relaxations of candidate slabs, 10 runs: from 8 s (at most 96 atoms) to 9.6 min (at most 96 atoms, 9 faces) on 16 vCPUs, summing to 36 min.", "r²SCAN+U single point, 11 runs (spin-polarised, cell with vacuum): from 8.6 min (216 atoms, 8 k-points) to 2.2 h (192 atoms, 28 k-points) on 32 vCPUs (Intel Xeon), summing to 8.9 h.", "r²SCAN+U single point, 3 runs (24 atoms, spin-polarised): from 78 s (40 k-points) to 1.7 min (42 k-points) on 4 vCPUs (Intel Xeon), summing to 4.5 min.", "r²SCAN+U single point, 22 runs (spin-polarised): from 28 s (24 atoms, 66 k-points) to 28 min (192 atoms, 6 k-points, cell with vacuum) on 16 vCPUs (Intel Xeon), summing to 3.5 h.", "r²SCAN+U relaxation in a fixed cell, 5 runs (spin-polarised, cell with vacuum): from 5.7 min (72 atoms, 6 k-points, 8 steps) to 43 min (216 atoms, 3 k-points, 8 steps) on 16 vCPUs (Intel Xeon), summing to 96 min.", "r²SCAN+U relaxation in a fixed cell (216 atoms, 6 k-points, spin-polarised, cell with vacuum, 9 steps): 23 min on 32 vCPUs (Intel Xeon).", "r²SCAN+U single point with band energies, 2 runs (216 atoms, 8 k-points, bands at 11 k-points, spin-polarised, cell with vacuum): 25 to 33 min each on 32 vCPUs (Intel Xeon).", "r²SCAN+U single point with band energies (24 atoms, 20 k-points, bands at 1 k-point, spin-polarised): 40 s on 4 vCPUs (Intel Xeon).", "r²SCAN+U single point with band energies (120 atoms, 12 k-points, bands at 22 k-points, spin-polarised, cell with vacuum): 15 min on 16 vCPUs (Intel Xeon).", "HSE06 single point with band energies (24 atoms, 20 k-points, bands at 7 k-points, spin-polarised): 2.5 min on 16 vCPUs (Intel Xeon).", "HSE06 single point, 2 runs (144 atoms, 3 k-points, spin-polarised, cell with vacuum): 16 to 19 min each on 32 vCPUs (Intel Xeon).", "HSE06 single point (72 atoms, 6 k-points, spin-polarised, cell with vacuum): 18 min on 16 vCPUs (Intel Xeon).", "r²SCAN+U single point, out of memory (264 atoms, 20 k-points, spin-polarised, cell with vacuum): 16 s on 32 vCPUs (Intel Xeon).", "Together these used 449 vCPU-hours.", "These runs were for 9 cuts of its faces together."]}}